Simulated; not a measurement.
{"formula": "AcH2F6", "space_group": "C2/m", "property": "band gap", "method": {"name": "HSE06, without phonons or spin–orbit coupling, but for the values that name the coupling", "program": "dft", "known_error": "We have no test on such magnets, and in our tests on 44 magnetic insulators of 3d metals HSE06 missed the measured gap by 0.7 eV on average."}, "notes": ["The least direct gap is taken within one spin.", "That is with the moments along c, and is only an estimate, since a magnet's band edges may be other states in the two methods.", "Coordinates of k are in the reciprocal axes of the conventional cell.", "The remaining notes are on the crystal's structure and ground state.", "r²SCAN can choose the wrong magnetic order, or give one to a crystal that really has none."], "caution": "The crystal's structure or ground state is in some doubt; see the notes after the results.", "values": {"band_gap_eV": 4.04, "gap_type": "indirect", "valence_top_at": "zone-boundary point k = (0, 0, 0.5)", "conduction_bottom_at": "zone-boundary point k = (1, 0, 0)", "least_direct_gap_eV": 4.12, "least_direct_gap_at": "zone-boundary point k = (0, 0, 0.5)", "band_gap_with_spin_orbit_eV": 3.98, "sizes_of_the_largest_moments_within_atomic_spheres_μB": {"F": 0.49}}, "structure": {"cell": {"a": 11.387, "b": 4.494, "c": 4.905, "beta": 115.19}, "sites": [["Ac", "2a", 0, 0, 0], ["H", "4i", 0.3201, 0, 0.1827], ["F", "4i", 0.0937, 0, 0.5803], ["F", "4i", 0.2463, 0, 0.2508], ["F", "4i", 0.413, 0, 0.0969]], "relaxed_in": "r²SCAN", "starting_structure": "a calculated one from the Alexandria database"}, "ground_state": {"method": "r²SCAN", "program": "dft", "energy_above_hull_meV_per_atom": 88, "band_gap_eV": 2.11, "band_gap_with_spin_orbit_eV": 2.05, "magnetic_order": "ferromagnetic", "kind_of_order_is_decided_in_this_method": false}, "notes_on_the_results": {"notes": ["Both edges belong to the minority spin.", "The gap with spin–orbit coupling is HSE06's, less the 0.06 eV that the coupling takes from the gap in r²SCAN on this structure.", "The remaining notes are on the crystal's structure and ground state.", "The magnetic order is undecided, since the lowest states are too close to rank with confidence.", "The gap depends on the order: in r²SCAN and on the same k-points, another state, with opposed spins and no net moment, has a gap that is 0.14 eV wider."]}, "run_times": {"this_property": ["HSE06 single point with band energies (9 atoms, 60 k-points, bands at 4 k-points, spin-polarised): 21 s on 16 vCPUs (Intel Xeon)."]}}